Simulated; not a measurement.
{"formula": "LuVO4", "space_group": "I4_1/amd", "property": "relaxed structure and ground state", "method": {"name": "PBEsol", "program": "VASP 6.6.1", "in_general": "The crystal is relaxed with density functional theory in VASP, a plane-wave PAW code, using PBEsol, a GGA functional, with spin. DFT starts from a learned potential's guess (PET-MAD or PET-OMat) where that lies near the starting structure, and from the starting structure too where the guess goes far. A few collinear magnetic orders are tried wherever a moment survives, and the relaxation keeps the starting symmetry unless such an order lowers it. All this is at 0 K, for perfectly ordered crystals, without zero-point energy, spin–orbit coupling, a Hubbard U or long-range dispersion forces. VASP gives the energies, forces and stresses, and our own optimiser moves the atoms and the cell, with the stress corrected for the finite cutoff."}, "structure": {"origin_choice": 2, "cell": {"a": 7.018, "c": 6.18}, "sites": [["Lu", "4a", 0, 0.75, 0.125], ["V", "4b", 0, 0.25, 0.375], ["O", "16h", 0, 0.0629, 0.1988]], "relaxed_in": "PBEsol", "starting_structure": "a measured one from the Crystallography Open Database", "before_relaxation": {"space_group": "I4_1/amd", "origin_choice": 2, "cell": {"a": 7.023, "c": 6.23}, "sites": [["Lu", "4a", 0, 0.75, 0.125], ["V", "4b", 0, 0.25, 0.375], ["O", "16h", 0, 0.0638, 0.2039]]}}, "values": {"volume_Å3_per_atom": 12.68, "density_g_per_cm3": 6.33, "formation_energy_eV_per_atom": -3.039, "band_gap_eV": 2.91, "least_direct_gap_eV": 2.91, "magnetic_order": "none"}, "measured": ["Measured at 298 K: a = 7.023 Å and c = 6.230 Å (Patwe et al., American Mineralogist, 2009; COD 9013518). The relaxed volume is 0.9% smaller. In the measured cell, the relaxed fractional coordinates put every atom within 0.04 Å of its measured place."], "notes_on_the_results": {"notes": ["Relaxed LuVO₄: space group I4_1/amd, 12 atoms in the primitive cell, 12.68 Å³ per atom, 6.33 g/cm³", "Neighbours: Lu has 8 O (4 at 2.24 and 4 at 2.39 Å) [distorted LuO₈ triangular dodecahedron]. V has 4 O at 1.71 Å [VO₄ tetrahedron, angles 101 to 114°]. O has 1 V at 1.71 Å and 2 Lu at 2.24 and 2.39 Å. The shortest Lu–V distance is 3.09 Å, Lu–Lu 3.83 Å and V–V 3.83 Å.", "Formation energy: −3.039 eV per atom, from hcp Lu (space group P6_3/mmc), bcc V (space group Im-3m) and O₂ molecules.", "Magnetism: no moments survive from a start with parallel spins.", "Band gap (PBEsol): 2.91 eV, direct, at Γ."]}, "run_times": {"this_calculation": ["VASP, PBEsol single point, 2 runs (12 atoms): 51 s (32 k-points, spin-polarised, light settings) and 60 s (5×5×5 k-mesh) on 16 vCPUs (AMD EPYC).", "The learned potential PET-OMat, finite-difference Hessian to precondition DFT's relaxation (12 atoms): 8 s on 4 vCPUs (Intel Xeon).", "VASP, PBEsol relaxation (12 atoms, 32 k-points, 4 steps): 3.0 min on 16 vCPUs (AMD EPYC).", "VASP, PBEsol single point with band energies (12 atoms, 4×4×4 k-mesh, bands at 64 k-points): 99 s on 16 vCPUs (AMD EPYC).", "Together these used 1.7 vCPU-hours."]}}